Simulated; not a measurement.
{"formula": "CaIn2O4", "space_group": "Pnma", "property": "relaxed structure and formation energy", "method": {"name": "r²SCAN", "program": "dft", "known_error": "On oxides and halides in our tests, it missed measured formation enthalpies by 0.07 eV per atom and volumes by 1% on average. Its competing phases and elements may have used one too. Put on one zero, their energies agreed within 0.13 meV per atom in nine of ten, but about one magnetic run in fifty ended in another state."}, "notes": ["A learned potential took the relaxation's first steps, and DFT finished it. No distortion of lower symmetry was looked for, except any that an order of spins or orbitals brings, so the crystal may be unstable against one.", "The hull is built from a list of measured and predicted phases of these elements, in the same method. Most of those were relaxed by a learned potential and then loosely by DFT, which in a few left the potential's cell as it was.", "A label such as In1 counts that element's sites, in the structure's order.", "The formation energy is relative to fcc Ca, tetragonal In and O₂ molecules.", "The gap in r²SCAN is typically 20 to 30% too narrow, by our tests."], "structure": {"cell": {"a": 9.659, "b": 3.22, "c": 11.322}, "sites": [["Ca", "4c", 0.2446, 0.25, 0.1522], ["In", "4c", 0.0692, 0.25, 0.3867], ["In", "4c", 0.0837, 0.25, 0.8943], ["O", "4c", 0.0874, 0.25, 0.5747], ["O", "4c", 0.2935, 0.25, 0.8226], ["O", "4c", 0.3742, 0.25, 0.5267], ["O", "4c", 0.4738, 0.25, 0.2827]], "relaxed_in": "r²SCAN", "before_relaxation": {"source": "a calculated one from the Open Quantum Materials Database", "space_group": "Pnma", "cell": {"a": 9.641, "b": 3.231, "c": 11.341}, "sites": [["Ca", "4c", 0.2448, 0.25, 0.1521], ["In", "4c", 0.0724, 0.25, 0.3877], ["In", "4c", 0.0818, 0.25, 0.8936], ["O", "4c", 0.0877, 0.25, 0.576], ["O", "4c", 0.291, 0.25, 0.8199], ["O", "4c", 0.3716, 0.25, 0.526], ["O", "4c", 0.4789, 0.25, 0.2828]]}}, "values": {"formation_energy_eV_per_atom": -2.264, "energy_above_hull_meV_per_atom": 0, "cohesive_energy_eV_per_atom": 4.87, "band_gap_eV": 2.65, "gap_is_direct": true, "least_direct_gap_eV": 2.65, "density_g_per_cm3": 6.3, "volume_Å3_per_atom": 12.57, "magnetic_order": "none", "dimensions_of_bonding": 3, "is_polar": false, "nearest_neighbours_Å": {"In–O": 2.12, "Ca–O": 2.43}, "neighbours": {"Ca": "8 O at 2.43 to 2.72 Å", "In1 and In2": "6 O at 2.12 to 2.25 Å [InO₆ octahedron, angles 82 to 106°]", "O1 and O2": "3 In at 2.14 to 2.25 Å and 2 Ca at 2.45 to 2.54 Å", "O3": "3 In (1 at 2.21 and 2 at 2.24 Å) and 2 Ca at 2.43 Å", "O4": "3 In (2 at 2.12 and 1 at 2.13 Å) and 2 Ca at 2.66 and 2.72 Å"}, "shortest_distances_of_other_pairs_Å": {"Ca–In": 3.15, "Ca–Ca": 3.22, "In–In": 3.22}, "lowest_mixture_of_other_formulas": [{"formula": "In2O3", "space_group": "Ia-3", "share_of_atoms": 0.714, "formation_energy_eV_per_atom": -1.851, "structure_is_from": "the Materials Project"}, {"formula": "CaO", "space_group": "Fm-3m", "share_of_atoms": 0.286, "formation_energy_eV_per_atom": -3.219, "structure_is_from": "the Materials Project"}], "energy_above_that_mixture_meV_per_atom": -23}, "measured": ["Measured: band gap 3.88 eV (orthorhombic, powder, diffuse reflectance)."], "notes_on_the_results": {"notes": ["Through its 8 O, Ca shares faces with 2 Ca and 2 In, edges with 5 In, and corners with 2 Ca and 8 In. Through its 6 O, In1 shares faces with 2 Ca, edges with 4 In, and corners with 6 Ca and 4 In (In–O–In 116 to 131°). Through its 6 O, In2 shares edges with 5 Ca and 4 In, and corners with 2 Ca and 4 In (In–O–In 116 to 131°).", "Another structure of this formula, one built by analogy with a form of Tl₂CaO₄, in space group Cmcm, lies 15 meV per atom above the crystal.", "The relaxed crystal is itself among the listed phases, one built by analogy with a form of SrIn₂O₄.", "No moments survive from a start with parallel spins.", "The band gap is direct, at Γ."]}, "run_times": {"relaxation_and_ground_state": ["The learned potential PET-MAD, first guess at the structure, which DFT may not use (28 atoms): 21 s on 4 vCPUs (AMD EPYC).", "r²SCAN single point (28 atoms, 24 k-points, spin-polarised): 28 s on 4 vCPUs (AMD EPYC).", "r²SCAN single point (28 atoms, 108 k-points): 13 s on 16 vCPUs (AMD EPYC).", "r²SCAN relaxation (28 atoms, 24 k-points, 4 steps): 9 s on 16 vCPUs (AMD EPYC).", "r²SCAN single point with band energies (28 atoms, 24 k-points, bands at 70 k-points): 27 s on 16 vCPUs (AMD EPYC).", "r²SCAN single point with band energies (28 atoms, 24 k-points, bands at 14 k-points): 25 s on 4 vCPUs (AMD EPYC).", "Together these used 18 vCPU-minutes."]}}